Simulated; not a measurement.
{"material": "amorphous SiO₂/largely crystalline HfO₂ with an oxide layer of 75% Ca and 25% V", "family": "dipole layers between amorphous silica and largely crystalline hafnia", "design": {"dopant": "Ca", "codopant": "V", "share": 25}, "added_cations_1e14_per_cm2": {"Ca": 5.44, "V": 1.81}, "method": "Learned potentials made this structure. NEP89 quenched the two films, and PET-MAD relaxed them, and then, with every mass set to 25 u, melted the middle of the stack at 5000 K, held it at 3200 K for 4.5 ps, cooled it to 1400 K in 9 ps and then to 100 K, and relaxed it. r²SCAN at 500 eV (PAW, Γ point, dipole correction) then relaxed it for up to 12 steps, towards 0.12 eV/Å. Atoms tagged 0 stayed where the potentials put them, and those tagged 2 moved as one body. The undoped stacks' and crystalline oxides' values were calculated beforehand in the DFT code, with the same PAW files. A threshold shift is the vacuum step of a blank, which is the same stack with a layer of HfO₂, less this stack's.", "check_against_measurements": "This method missed its check: for six elements, differences between mean shifts were 0.32 V off, where 0.25 was allowed and predicting no change gives 0.44. That supports a large change's direction, and not its size. The other quantities are unchecked. No measured shift was compared for Ca. No measured shift was compared for V.", "limits": "There is no silicon channel, gate metal or fixed charge, and the layer was put at the interface by hand. The potentials have no explicit long-range electrostatics. PET-MAD's energies favour large dipoles more than r²SCAN's do, so it probably exaggerates differences between layers. The slab's free faces can set its gap. The melt's height is fixed by an assumed volume for each oxide, which the added thickness mostly repeats.", "note": "This is one small glass. Its step scatters from glass to glass by 0.6 to 1.2 V, depending on the layer, so only the mean of many is a prediction. A state's shares are as the DFT code divides it among the atoms, and another division would give other shares.", "zero_of_the_shifts": "The blank only adds HfO₂ to HfO₂, which should shift nothing, yet its vacuum step lies 0.26 ± 0.05 V from that of the stack with no layer, for an unknown cause. So the zero of these shifts is unsure by about that much, and those from the blank were mostly more negative than the measured ones.", "threshold_shift_of_all_cells_V": {"mean": -0.585, "standard_error": 0.078, "cells": 127, "mean_from_the_stack_with_no_layer": -0.326}, "r2SCAN": {"vacuum_step_hafnia_less_silica_eV": -1.6, "slab_gap_eV": 2.469, "highest_filled_state_shares": {"O": 0.93, "Si": 0.04, "Hf": 0.0, "V": 0.0, "Ca": 0.02}, "lowest_empty_state_shares": {"O": 0.28, "Si": 0.01, "Hf": 0.01, "V": 0.69, "Ca": 0.01}, "threshold_shift_V": 0.593, "largest_force_left_eV_per_angstrom": 0.087, "dopants": {"Ca": {"effective_coordination_number": 5.34, "oxygen_bond_angstrom": 2.367, "share_of_its_oxygens_on_Si": 0.44, "share_of_its_oxygens_on_Hf": 0.56}, "V": {"effective_coordination_number": 3.87, "oxygen_bond_angstrom": 1.701, "share_of_its_oxygens_on_Si": 0.25, "share_of_its_oxygens_on_Hf": 0.5}}, "Si_O_Si_bridges": 43, "oxygens_on_one_Si": 10, "O_O_bonds": 0}, "structure_from_the_learned_potentials": {"cell_angstrom": [10.5, 10.5, 29.0], "elements": "O Si O Si O O O O O O Si O Si O O O O Si O Si O O O Si O O Si O O O O Si Si Si O O Si O Si O O O O O O O Si Si Si O Si O Si Si O Si O O O O Si O Si Si O O O O O O Si O O Hf O O Hf Hf Hf Hf O Hf O O Hf O Hf Hf Hf Hf O Hf O O O Hf O O Hf Hf O O O O O O O O O O O Hf Hf O O O O O Hf O Hf Hf O Hf Hf O O O Hf O O O O O O O Hf O O O O O O O O O O O V V O O Ca O Ca O Ca Ca Ca Ca O O O", "tags": "0111001110100100101001000110011000001110001100011101000001111011111110112112122221121222211112211221122221221212112122212112111222211211111212111111111111111111111", "positions_angstrom": [[3.092, 1.121, 7.67], [0.666, 9.48, 10.578], [5.414, 6.263, 9.725], [6.161, 7.467, 10.517], [2.183, 6.984, 5.879], [3.866, 6.94, 7.919], [10.463, 0.436, 10.959], [10.192, 8.336, 9.886], [1.627, 2.112, 9.777], [9.058, 6.115, 8.588], [4.453, 8.104, 12.869], [5.565, 9.463, 7.512], [1.804, 0.98, 8.635], [0.073, 3.158, 11.642], [3.583, 2.873, 5.856], [0.832, 9.074, 6.517], [6.108, 3.27, 9.887], [8.568, 6.41, 7.078], [1.862, 10.049, 9.51], [7.041, 9.083, 8.073], [3.903, 4.361, 8.153], [0.194, 5.713, 10.49], [1.005, 6.893, 8.19], [4.42, 4.039, 6.639], [9.868, 6.897, 6.188], [7.23, 6.851, 11.624], [4.535, 2.56, 16.051], [9.535, 0.22, 5.509], [8.294, 2.97, 8.139], [8.075, 1.357, 16.205], [5.047, 8.351, 11.381], [8.001, 0.454, 6.042], [0.483, 0.132, 6.244], [3.167, 1.306, 6.065], [6.786, 10.088, 5.304], [8.024, 4.979, 6.455], [3.022, 5.388, 12.055], [6.548, 4.717, 12.974], [5.398, 3.598, 13.183], [7.524, 7.674, 7.32], [7.779, 2.079, 5.863], [0.487, 0.898, 7.691], [6.924, 8.596, 9.62], [9.207, 5.242, 12.596], [7.997, 10.326, 7.571], [5.934, 3.531, 6.845], [3.774, 6.914, 6.275], [7.726, 3.011, 9.669], [0.872, 1.797, 11.226], [1.427, 8.864, 11.831], [7.532, 3.424, 6.787], [3.608, 6.739, 12.834], [3.947, 5.738, 9.026], [5.308, 9.598, 5.915], [4.627, 8.132, 5.563], [0.841, 7.464, 6.666], [4.285, 0.281, 5.497], [4.955, 0.778, 10.409], [3.616, 9.293, 13.514], [7.641, 1.582, 10.483], [6.006, 1.854, 10.804], [4.343, 5.45, 5.811], [10.35, 6.791, 9.337], [7.704, 5.798, 12.777], [8.568, 4.159, 10.4], [1.634, 5.202, 12.806], [4.006, 4.16, 12.538], [3.06, 5.576, 10.404], [4.673, 3.499, 17.382], [1.712, 0.873, 5.432], [9.86, 4.558, 11.269], [5.35, 1.181, 16.466], [3.795, 3.1, 21.689], [9.653, 6.16, 16.124], [2.71, 6.534, 18.018], [8.996, 8.346, 23.644], [1.615, 8.418, 17.972], [10.292, 3.095, 23.272], [2.381, 8.347, 22.171], [5.044, 3.095, 23.273], [6.516, 10.095, 21.882], [6.715, 1.14, 18.04], [5.749, 6.185, 15.985], [9.045, 6.594, 21.686], [9.412, 10.058, 19.624], [8.995, 1.348, 23.644], [10.292, 6.594, 23.272], [10.294, 10.094, 23.273], [7.63, 1.345, 22.168], [1.422, 4.97, 18.022], [2.977, 8.423, 19.848], [3.919, 3.197, 19.42], [0.773, 4.968, 16.107], [9.044, 10.094, 21.686], [3.747, 8.348, 23.647], [6.92, 8.287, 18.234], [10.257, 2.258, 15.064], [3.746, 4.852, 23.648], [2.38, 4.848, 22.172], [3.935, 6.426, 19.626], [8.229, 6.638, 17.77], [0.937, 4.846, 23.694], [3.746, 1.348, 23.646], [8.996, 4.847, 23.645], [1.267, 6.597, 21.883], [10.051, 7.789, 15.159], [9.046, 3.096, 21.685], [6.189, 8.344, 23.692], [7.542, 2.973, 18.186], [6.518, 3.095, 21.883], [2.239, 3.111, 18.139], [5.044, 10.094, 23.273], [1.279, 1.35, 18.427], [7.914, 8.269, 20.001], [6.188, 1.345, 23.695], [0.004, 8.335, 19.752], [1.267, 3.096, 21.885], [1.267, 10.097, 21.884], [7.631, 4.845, 22.168], [10.455, 1.325, 19.896], [2.379, 1.347, 22.172], [9.368, 6.561, 19.545], [0.223, 10.119, 17.844], [7.63, 8.346, 22.169], [3.994, 10.311, 19.587], [10.382, 4.752, 19.311], [7.896, 1.246, 20.016], [3.795, 10.097, 21.688], [5.043, 6.595, 23.272], [6.516, 6.595, 21.881], [3.796, 6.598, 21.688], [8.003, 4.896, 20.045], [5.577, 9.762, 18.504], [0.938, 8.346, 23.696], [0.195, 6.809, 17.808], [2.758, 10.37, 17.998], [9.001, 3.085, 19.559], [5.08, 4.746, 19.708], [10.14, 2.576, 17.734], [0.938, 1.345, 23.696], [2.554, 4.86, 20.017], [6.188, 4.844, 23.694], [5.504, 7.04, 18.619], [2.637, 1.378, 20.049], [1.934, 1.563, 12.396], [5.141, 1.566, 19.389], [7.151, 8.538, 16.137], [8.574, 4.314, 15.984], [9.163, 2.693, 16.218], [6.591, 7.261, 15.136], [8.111, 10.048, 18.044], [2.068, 8.591, 16.102], [9.261, 9.816, 16.032], [5.235, 3.333, 14.771], [3.32, 10.473, 11.529], [5.815, 2.25, 12.406], [3.512, 10.283, 15.67], [6.486, 4.925, 17.918], [1.486, 7.742, 13.837], [1.637, 3.199, 14.039], [3.072, 2.061, 15.552], [5.742, 7.96, 13.844], [7.925, 6.475, 14.294]]}, "structure_after_r2SCAN": {"cell_angstrom": [10.5, 10.5, 29.0], "elements": "O Si O Si O O O O O O Si O Si O O O O Si O Si O O O Si O O Si O O O O Si Si Si O O Si O Si O O O O O O O Si Si Si O Si O Si Si O Si O O O O Si O Si Si O O O O O O Si O O Hf O O Hf Hf Hf Hf O Hf O O Hf O Hf Hf Hf Hf O Hf O O O Hf O O Hf Hf O O O O O O O O O O O Hf Hf O O O O O Hf O Hf Hf O Hf Hf O O O Hf O O O O O O O Hf O O O O O O O O O O O V V O O Ca O Ca O Ca Ca Ca Ca O O O", "tags": "0111001110100100101001000110011000001110001100011101000001111011111110112112122221121222211112211221122221221212112122212112111222211211111212111111111111111111111", "positions_angstrom": [[3.092, 1.121, 7.67], [0.671, 9.462, 10.548], [5.453, 6.193, 9.665], [6.186, 7.419, 10.432], [2.183, 6.984, 5.879], [3.866, 6.94, 7.919], [10.475, 0.418, 10.956], [10.177, 8.325, 9.88], [1.637, 2.109, 9.771], [9.058, 6.115, 8.588], [4.502, 8.089, 12.728], [5.565, 9.463, 7.512], [1.804, 0.98, 8.635], [0.13, 3.14, 11.642], [3.583, 2.873, 5.856], [0.832, 9.074, 6.517], [6.124, 3.235, 9.838], [8.568, 6.41, 7.078], [1.853, 10.039, 9.476], [7.041, 9.083, 8.073], [3.903, 4.361, 8.153], [0.225, 5.676, 10.441], [1.005, 6.893, 8.19], [4.42, 4.039, 6.639], [9.868, 6.897, 6.188], [7.266, 6.814, 11.523], [4.637, 2.519, 15.833], [9.535, 0.22, 5.509], [8.294, 2.97, 8.139], [8.148, 1.33, 15.899], [5.01, 8.288, 11.211], [8.001, 0.454, 6.042], [0.483, 0.132, 6.244], [3.167, 1.306, 6.065], [6.786, 10.088, 5.304], [8.024, 4.979, 6.455], [3.062, 5.39, 12.007], [6.603, 4.605, 12.731], [5.421, 3.538, 12.997], [7.524, 7.674, 7.32], [7.779, 2.079, 5.863], [0.487, 0.898, 7.691], [6.964, 8.584, 9.607], [9.251, 5.223, 12.543], [7.997, 10.326, 7.571], [5.934, 3.531, 6.845], [3.774, 6.914, 6.275], [7.74, 2.979, 9.659], [0.902, 1.766, 11.22], [1.468, 8.832, 11.762], [7.532, 3.424, 6.787], [3.72, 6.689, 12.804], [3.947, 5.738, 9.026], [5.308, 9.598, 5.915], [4.627, 8.132, 5.563], [0.841, 7.464, 6.666], [4.285, 0.281, 5.497], [4.979, 0.709, 10.188], [3.659, 9.281, 13.337], [7.647, 1.531, 10.429], [5.998, 1.776, 10.671], [4.343, 5.45, 5.811], [10.351, 6.785, 9.326], [7.725, 5.733, 12.644], [8.6, 4.102, 10.403], [1.674, 5.247, 12.754], [4.011, 4.12, 12.416], [3.052, 5.625, 10.378], [4.808, 3.483, 17.136], [1.712, 0.873, 5.432], [9.91, 4.525, 11.232], [5.451, 1.143, 16.217], [4.012, 3.083, 21.365], [9.757, 6.106, 15.836], [2.894, 6.524, 17.692], [9.213, 8.329, 23.32], [1.768, 8.39, 17.707], [10.51, 3.078, 22.948], [2.598, 8.331, 21.847], [5.262, 3.079, 22.949], [6.733, 10.079, 21.558], [6.882, 1.115, 17.741], [5.702, 6.318, 15.817], [9.262, 6.578, 21.362], [9.603, 10.05, 19.292], [9.213, 1.331, 23.32], [10.51, 6.578, 22.948], [10.511, 10.078, 22.949], [7.847, 1.328, 21.844], [1.601, 4.969, 17.693], [3.147, 8.402, 19.556], [4.077, 3.18, 19.123], [0.915, 4.927, 15.79], [9.262, 10.077, 21.362], [3.964, 8.331, 23.323], [7.108, 8.282, 17.95], [10.337, 2.153, 14.752], [3.963, 4.835, 23.324], [2.597, 4.832, 21.848], [4.105, 6.419, 19.314], [8.384, 6.614, 17.451], [1.154, 4.829, 23.37], [3.963, 1.332, 23.322], [9.213, 4.83, 23.32], [1.485, 6.58, 21.559], [10.099, 7.737, 14.882], [9.264, 3.079, 21.361], [6.406, 8.328, 23.368], [7.707, 2.956, 17.877], [6.735, 3.078, 21.559], [2.375, 3.103, 17.84], [5.261, 10.078, 22.949], [1.455, 1.329, 18.096], [8.137, 8.259, 19.687], [6.406, 1.328, 23.37], [0.209, 8.318, 19.415], [1.484, 3.079, 21.56], [1.484, 10.081, 21.56], [7.848, 4.828, 21.844], [10.646, 1.319, 19.574], [2.597, 1.33, 21.848], [9.548, 6.53, 19.224], [0.388, 10.104, 17.522], [7.847, 8.329, 21.845], [4.171, 10.299, 19.272], [10.553, 4.712, 18.969], [8.086, 1.219, 19.692], [4.012, 10.08, 21.364], [5.261, 6.578, 22.948], [6.734, 6.578, 21.557], [4.013, 6.582, 21.364], [8.195, 4.885, 19.722], [5.768, 9.748, 18.224], [1.155, 8.329, 23.372], [0.358, 6.764, 17.5], [2.924, 10.327, 17.701], [9.183, 3.063, 19.227], [5.239, 4.729, 19.413], [10.273, 2.518, 17.393], [1.155, 1.328, 23.372], [2.719, 4.855, 19.698], [6.406, 4.828, 23.37], [5.725, 7.042, 18.434], [2.813, 1.358, 19.727], [1.995, 1.519, 12.349], [5.307, 1.55, 19.089], [7.272, 8.585, 15.876], [8.695, 4.27, 15.677], [9.262, 2.642, 15.905], [6.622, 7.309, 14.943], [8.3, 10.036, 17.73], [2.162, 8.566, 15.827], [9.42, 9.827, 15.673], [5.326, 3.329, 14.588], [3.374, 10.445, 11.39], [5.725, 2.137, 12.266], [3.621, 10.259, 15.414], [6.632, 4.914, 17.641], [1.569, 7.664, 13.704], [1.72, 3.227, 13.937], [3.161, 2.034, 15.368], [5.849, 8.052, 13.626], [7.896, 6.388, 14.164]]}, "run_times": ["melt and quench of 2 cells with the learned potential PET-MAD, 64 runs (163 atoms): 2,409 to 5,309 s each on 4 vCPUs (AMD EPYC, Intel Xeon).", "r²SCAN relaxation, 127 runs (163 atoms): 123 to 1,104 s each on 16 vCPUs (AMD EPYC, Intel Xeon).", "HSE06 single point, 4 runs (163 atoms): 705 to 958 s each on 16 vCPUs (AMD EPYC, Intel Xeon)."]}